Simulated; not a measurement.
{"formula": "Pu2Zr2O7", "space_group": "Fd-3m", "property": "relaxed structure and formation energy", "method": {"name": "r²SCAN", "program": "dft", "known_error": "On compounds of Pa to Cm in our tests, with or without rVV10, it missed over 50 measured formation enthalpies by 0.07 to 0.08 eV per atom and 147 volumes by 2.2% on average."}, "notes": ["A learned potential took the relaxation's first steps, and DFT finished it. No distortion of lower symmetry was looked for, except any that an order of spins or orbitals brings, so the crystal may be unstable against one.", "The values with spin–orbit coupling rest on a further run, with no atom moved and the spins started along c. All the others leave it out. With Pa to Cm we haven't tested the coupling's effect on the formation energy against measurement, and it can differ much between functionals and between programs.", "The hull is built from a list of measured and predicted phases of these elements, in the same method. Most of those were relaxed by a learned potential and then loosely by DFT, which in a few left the potential's cell as it was.", "In our tests the cohesive energies of 22 transition metals missed by 0.4 eV per atom on average, and a compound carries its elements' errors in proportion.", "In our tests the cohesive energies of Th to Cm missed by up to 1 eV per atom.", "The density takes Pu's mass number as 244.", "A label such as O1 counts that element's sites, in the structure's order.", "Our list of phases has no other structure of this formula, so none was compared.", "A partly filled 5f shell has several states in r²SCAN, and a calculation can end in one that is up to 0.1 eV per atom above the lowest, with another gap and another ranking of the magnetic orders.", "The moments on plutonium are the spins alone, without the orbital moment, which opposes the spin and is usually as large or larger. The real moments on plutonium, and their order, may be quite different, or they may vanish. With five 5f electrons plutonium's real moment is about 1 μB at most, and with six it is zero, so a larger spin here doesn't mean a larger real moment.", "Plutonium has no stable isotope, so this crystal is radioactive.", "With spin–orbit coupling a gap in r²SCAN is usually too narrow, so it needn't be nearer the real one than the gap without.", "r²SCAN can choose the wrong magnetic order, or give one to a crystal that really has none."], "values": {"formation_energy_eV_per_atom": -3.655, "energy_above_hull_meV_per_atom": 0, "cohesive_energy_eV_per_atom": 7.09, "band_gap_eV": 0.81, "gap_is_direct": true, "least_direct_gap_eV": 0.81, "density_g_per_cm3": 8.56, "volume_Å3_per_atom": 13.8, "magnetic_order": "ferromagnetic", "kind_of_order_is_decided_in_this_method": true, "net_moment_μB_per_formula_unit": 10.0, "formation_energy_with_spin_orbit_eV_per_atom": -3.632, "band_gap_with_spin_orbit_eV": 0.58, "dimensions_of_bonding": 3, "is_polar": false, "nearest_neighbours_Å": {"Zr–O": 2.09, "Pu–O": 2.31}, "neighbours": {"Pu": "8 O (2 at 2.31 and 6 at 2.58 Å)", "Zr": "6 O at 2.09 Å [ZrO₆ octahedron, angles 82 to 98°]", "O1": "4 Pu at 2.31 Å", "O2": "2 Zr at 2.09 Å (129° apart) and 2 Pu at 2.58 Å"}, "shortest_distances_of_other_pairs_Å": {"Pu–Pu": 3.77, "Pu–Zr": 3.77, "Zr–Zr": 3.77}, "lowest_mixture_of_other_formulas": [{"formula": "ZrO2", "space_group": "P2_1/c", "share_of_atoms": 0.545, "formation_energy_eV_per_atom": -3.742, "structure_is_from": "the Materials Project"}, {"formula": "Pu2O3", "space_group": "Ia-3", "share_of_atoms": 0.455, "formation_energy_eV_per_atom": -3.435, "structure_is_from": "the Materials Project"}], "energy_above_that_mixture_meV_per_atom": -53}, "structure": {"origin_choice": 2, "cell": {"a": 10.669}, "sites": [["Pu", "16c", 0, 0, 0], ["Zr", "16d", 0.5, 0.5, 0.5], ["O", "8a", 0.125, 0.125, 0.125], ["O", "48f", 0.4148, 0.125, 0.125]], "relaxed_in": "r²SCAN", "before_relaxation": {"source": "a guess, made by putting other elements into another crystal's structure, and relaxing or resizing it with learned potentials", "space_group": "Fd-3m", "origin_choice": 2, "cell": {"a": 10.677}, "sites": [["Pu", "16c", 0, 0, 0], ["Zr", "16d", 0.5, 0.5, 0.5], ["O", "8a", 0.125, 0.125, 0.125], ["O", "48f", 0.4146, 0.125, 0.125]]}}, "notes_on_the_results": {"notes": ["Through its 8 O, Pu shares edges with 6 Pu and 6 Zr. Through its 6 O, Zr shares edges with 6 Pu, and corners with 6 Zr (Zr–O–Zr 129°).", "The formation energy is relative to distorted δ-Pu (not its usual form, antiferromagnetic in r²SCAN, unlike the real metal), ω-Zr (lower in r²SCAN than its usual form) and O₂ molecules.", "The relaxed crystal is itself among the listed phases, one built by analogy with a form of Ce₂Zr₂O₇.", "The band gap is direct, at Γ. Both edges of the gap belong to the majority spin. r²SCAN puts the filled 5f levels of plutonium too high and the empty ones too low, so the real gap may be much wider than r²SCAN's, as it was by 1.5 to 2 eV in our tests of three dioxides.", "Spin–orbit coupling changes the gap by at most a third, and on average narrows the direct gaps by under a third of the least one, so the bands are taken not to be inverted by it."]}, "run_times": {"relaxation_and_ground_state": ["The learned potential PET-OMat, first guess at the structure, which DFT may not use (22 atoms): 8 s on 4 vCPUs (AMD EPYC).", "r²SCAN single point, 5 runs (22 atoms, spin-polarised): from 40 s (3×3×3 k-mesh) to 74 s (128 k-points) on 4 vCPUs (Intel Xeon), summing to 4.8 min.", "r²SCAN single point, 5 runs (44 atoms, spin-polarised): from 36 s to 99 s (both of those: 32 k-points, light settings) on 16 vCPUs (Intel Xeon), summing to 5.2 min.", "r²SCAN relaxation (22 atoms, 4×4×4 k-mesh, spin-polarised, 5 steps): 21 s on 16 vCPUs (AMD EPYC).", "r²SCAN single point with band energies (22 atoms, 128 k-points, bands at 32 k-points, spin-polarised): 35 s on 16 vCPUs (Intel Xeon).", "r²SCAN single point with band energies, 2 runs (22 atoms, spin-polarised): 62 s (4×4×4 k-mesh, bands at 8 k-points) and 69 s (128 k-points, bands at 2 k-points) on 4 vCPUs (Intel Xeon).", "r²SCAN+SOC single point with band energies, 2 runs (22 atoms, 4×4×4 k-mesh): 7.4 min (with a search for the band edges over many further k-points) and 13 min (bands at 8 k-points) on 16 vCPUs (Intel Xeon).", "Together these used 7.5 vCPU-hours."]}}